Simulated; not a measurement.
{"formula": "Ra2ScO3Cl", "space_group": "P4/nmm", "property": "relaxed structure and formation energy", "method": {"name": "r²SCAN", "program": "dft", "known_error": "On oxides and halides in our tests, it missed measured formation enthalpies by 0.07 eV per atom and volumes by 1% on average."}, "notes": ["A learned potential took the relaxation's first steps, and DFT finished it. No distortion of lower symmetry was looked for, except any that an order of spins or orbitals brings, so the crystal may be unstable against one.", "The values with spin–orbit coupling rest on a further run, with no atom moved. All the others leave it out.", "The hull is built from a list of measured and predicted phases of these elements, in the same method. Most of those were relaxed by a learned potential and then loosely by DFT, which in a few left the potential's cell as it was.", "In our tests the cohesive energies of 22 transition metals missed by 0.4 eV per atom on average, and a compound carries its elements' errors in proportion.", "A label such as Ra1 counts that element's sites, in the structure's order.", "The formation energy is relative to bcc Ra, hcp Sc (ferromagnetic in r²SCAN, unlike the real metal; the moments lower that metal by about 40 meV per Sc atom), O₂ molecules and Cl₂ molecules.", "Our list of phases has no other structure of this formula, so none was compared.", "Nearly all the compounds of Ra from which the hull is built are copies of like elements' compounds, so a missing competing phase is likelier than usual.", "Radium has no stable isotope, so this crystal is radioactive.", "The gap in r²SCAN is typically 20 to 30% too narrow, by our tests."], "structure": {"origin_choice": 2, "cell": {"a": 4.265, "c": 15.391}, "sites": [["Ra", "2c", 0.25, 0.25, 0.0963], ["Ra", "2c", 0.25, 0.25, 0.3494], ["Sc", "2c", 0.25, 0.25, 0.7883], ["O", "2c", 0.25, 0.25, 0.9154], ["O", "4f", 0.75, 0.25, 0.2317], ["Cl", "2c", 0.25, 0.25, 0.5764]], "relaxed_in": "r²SCAN", "before_relaxation": {"source": "a guess, made by putting other elements into another crystal's structure, with its cell estimated from like compounds, by learned potentials and a fit to DFT's volumes", "space_group": "P4/nmm", "origin_choice": 2, "cell": {"a": 4.312, "c": 15.302}, "sites": [["Ra", "2c", 0.25, 0.25, 0.0956], ["Ra", "2c", 0.25, 0.25, 0.3504], ["Sc", "2c", 0.25, 0.25, 0.7868], ["O", "2c", 0.25, 0.25, 0.9155], ["O", "4f", 0.75, 0.25, 0.2326], ["Cl", "2c", 0.25, 0.25, 0.5779]]}}, "values": {"formation_energy_eV_per_atom": -3.191, "energy_above_hull_meV_per_atom": 0, "cohesive_energy_eV_per_atom": 5.59, "band_gap_eV": 4.02, "gap_is_direct": false, "least_direct_gap_eV": 4.27, "density_g_per_cm3": 6.89, "volume_Å3_per_atom": 20.0, "magnetic_order": "none", "formation_energy_with_spin_orbit_eV_per_atom": -3.19, "band_gap_with_spin_orbit_eV": 4.04, "least_direct_gap_with_spin_orbit_eV": 4.23, "dimensions_of_bonding": 3, "is_polar": false, "nearest_neighbours_Å": {"Sc–O": 1.96, "Ra–O": 2.79, "Ra–Cl": 3.22}, "neighbours": {"Ra1": "9 O (1 at 2.79, 4 at 2.98 and 4 at 3.02 Å)", "Ra2": "4 O at 2.80 Å and 5 Cl (4 at 3.22 and 1 at 3.49 Å)", "Sc": "5 O (1 at 1.96 and 4 at 2.15 Å) and 1 Cl at 3.26 Å", "O1": "1 Sc at 1.96 Å and 5 Ra (1 at 2.79 and 4 at 3.02 Å)", "O2": "2 Sc at 2.15 Å (164° apart) and 4 Ra (2 at 2.80 and 2 at 2.98 Å)", "Cl": "5 Ra (4 at 3.22 and 1 at 3.49 Å) and 1 Sc at 3.26 Å"}, "shortest_distances_of_other_pairs_Å": {"Ra–Sc": 3.5, "Ra–Ra": 3.89}, "lowest_mixture_of_other_formulas": [{"formula": "Ra3Sc4O9", "space_group": "R-3m", "share_of_atoms": 0.381, "formation_energy_eV_per_atom": -3.443, "structure_is_by_analogy": true}, {"formula": "Ra2OCl2", "space_group": "Ibam", "share_of_atoms": 0.357, "formation_energy_eV_per_atom": -2.805, "structure_is_by_analogy": true}, {"formula": "Ra3Sc2O6", "space_group": "I4/mmm", "share_of_atoms": 0.262, "formation_energy_eV_per_atom": -3.2, "structure_is_by_analogy": true}], "energy_above_that_mixture_meV_per_atom": -40}, "notes_on_the_results": {"notes": ["Through its 9 O, Ra1 shares faces with 5 Ra and 4 Sc, edges with 4 Ra, and corners with 8 Ra and 1 Sc. Through its 4 O and 5 Cl, Ra2 shares faces with 5 Ra and 4 Sc, edges with 4 Ra, and corners with 8 Ra and 1 Sc. Through its 5 O and 1 Cl, Sc shares faces with 8 Ra, and corners with 2 Ra and 4 Sc (Sc–O–Sc 164°).", "The relaxed crystal is itself among the listed phases, one built by analogy with a form of Ba₂ScO₃Cl.", "No moments survive from a start with parallel spins.", "The band gap is indirect, from A to Γ. The least direct gap lies at Γ."]}, "run_times": {"relaxation_and_ground_state": ["The learned potential PET-MAD, first guess at the structure, which DFT may not use (14 atoms): 11 s on 4 vCPUs (AMD EPYC).", "r²SCAN single point, 3 runs (14 atoms): from 11 s (32 k-points) to 32 s (144 k-points) on 4 vCPUs (Intel Xeon), summing to 67 s.", "r²SCAN relaxation (14 atoms, 32 k-points, 8 steps): 88 s on 4 vCPUs (Intel Xeon).", "r²SCAN single point with band energies, 2 runs (14 atoms, 32 k-points): 24 s (bands at 13 k-points) and 27 s (bands at 42 k-points) on 4 vCPUs (Intel Xeon).", "r²SCAN+SOC single point with band energies (14 atoms, 32 k-points, bands at 10 k-points): 40 s on 16 vCPUs (Intel Xeon).", "Together these used 25 vCPU-minutes."]}}